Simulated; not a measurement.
{"material": "amorphous Ta₆₉Si₂₃Al₈ oxide", "family": "amorphous high-κ oxides", "design": {"base": "Ta", "second": "Si", "second_percent": 23, "third": "Al", "third_percent": 8, "fourth": null, "fourth_percent": 0, "nitrogen": 0}, "nominal_atomic_percent": {"Al": 2.42, "O": 69.74, "Si": 6.96, "Ta": 20.88}, "method": "One cell of this glass, which learned potentials quenched from the melt and DFT then relaxed. One cell's values scatter about the glass's. Springs kept the hot anions from pairing. So fast a quench leaves more disorder than a real glass has, and the composition may really crystallise or unmix. VASP then calculated the cells in r²SCAN+rVV10 at one k-point, without spin. A cell counts as relaxed if no force is over 0.15 eV/Å. A learned potential proposes how the ions follow a strain or a field, and directions in which it slides are pinned. That can leave one cell's modulus a fifth too high. The moduli are Voigt's averages, an upper bound. Neighbours are counted within 1.32 times the cation's usual distance to its three nearest anions, and their means are over the cations. The mean bond length averages each kind of bond's median. The formation energy is from the elements' crystals and molecules, whose runs had their own cutoff and k-meshes, with no correction. The electrons' responses are plain r²SCAN's. The spectrum is of independent electrons on a finer mesh, with the empty bands raised by HSE06's shift. Tauc's line is fitted where α is 30,000 to 200,000 per cm, and no gap is given where it ends well below the cells' lowest transitions. The index is at 633 nm, from ε∞ in a finite field, with that spectrum's dispersion.", "check_against_measurements": {"summary": "Against measurements on dense films and bulk glasses of oxides and oxynitrides, this method's mean error, and its root-mean-square error in a change, were: density 1% low and 5% (45 cases); Young's modulus 18% low and 21% (29 cases); index 1% high and 3% (34 cases); dielectric constant κ 3% low and 37% (76 cases); Tauc gap 13% low and 23% (31 cases, and 1 with no value). Over amorphous materials of all sorts, they were 1% high and 2% for 50 bond lengths, and 1% high and 13% for 53 coordination numbers. No formation energy or thermal conductivity was compared.", "properties": {"density": {"bar": "met", "least_change_taken_as_resolved": "12%"}, "Young's modulus": {"bar": "missed, with an error in a change of 21% (23% among films), against a bar of 11% and 64% for predicting no change", "least_change_taken_as_resolved": "26%"}, "refractive index": {"bar": "missed, with an error in a change of 4.1% among films, against a bar of 3.5% and 19% for predicting no change", "least_change_taken_as_resolved": "7%"}, "dielectric constant κ": {"bar": "missed, with an error in a change of 37% (45% among films), against a bar of 15% and 90% for predicting no change", "least_change_taken_as_resolved": "57%"}, "Tauc gap": {"bar": "missed, with an error in a change of 23%, against a bar of 9% and 39% for predicting no change", "least_change_taken_as_resolved": "26%"}, "mean bond length": {"bar": "missed, with an error in a change of 2.7% among films, against a bar of 2% and 22% for predicting no change", "least_change_taken_as_resolved": "4%"}, "mean coordination number": {"bar": "missed, with an error in a change of 13% (15% among films), against a bar of 10% and 69% for predicting no change", "least_change_taken_as_resolved": "17%"}}}, "atoms_in_the_cell": {"Al": 2, "O": 72, "Si": 7, "Ta": 22}, "density_g_per_cm3": 6.259, "youngs_modulus_gpa": 87.922, "mean_coordination": 5.065, "mean_bond_length_angstrom": 1.877, "formation_energy_ev_per_atom": -3.017, "bulk_modulus_gpa": 64.99, "shear_modulus_gpa": 34.492, "failures": [], "structure_from_the_learned_potential": {"cubic_cell_side_angstrom": 11.33, "positions_angstrom": {"Al": [[10.163, 7.062, 0.48], [1.483, 0.92, 10.228]], "O": [[1.168, 5.561, 7.034], [1.645, 10.502, 10.709], [9.96, 6.362, 7.698], [7.59, 10.164, 2.533], [1.81, 5.035, 1.303], [10.827, 10.646, 5.739], [5.444, 10.604, 9.349], [3.952, 5.496, 6.091], [1.365, 0.88, 6.528], [4.474, 6.426, 3.634], [10.912, 5.63, 4.689], [7.86, 11.095, 8.01], [6.382, 6.029, 7.083], [4.606, 8.282, 10.275], [0.175, 8.188, 6.387], [0.011, 6.193, 10.753], [7.997, 11.298, 10.697], [2.767, 1.14, 9.025], [1.439, 9.819, 1.946], [9.094, 9.146, 6.701], [11.084, 8.734, 0.134], [6.541, 5.049, 4.667], [3.31, 9.665, 7.656], [3.219, 2.273, 5.046], [6.867, 3.286, 6.564], [9.024, 8.799, 9.309], [10.586, 3.639, 8.058], [2.564, 3.329, 7.372], [4.732, 9.635, 4.084], [3.644, 6.896, 8.297], [0.331, 8.908, 8.925], [4.047, 0.085, 5.888], [6.183, 6.246, 0.084], [9.274, 1.078, 5.058], [10.892, 8.923, 3.852], [0.372, 1.261, 3.625], [1.857, 9.56, 4.979], [5.261, 4.414, 2.073], [3.263, 0.603, 2.793], [4.817, 1.605, 7.782], [7.859, 3.153, 3.844], [1.226, 1.364, 0.697], [9.577, 2.01, 0.808], [6.498, 8.538, 8.373], [2.09, 5.585, 3.734], [4.735, 8.17, 6.267], [6.963, 9.01, 11.283], [10.016, 1.152, 7.366], [10.396, 11.152, 1.925], [7.455, 3.873, 0.683], [4.16, 9.463, 1.284], [11.144, 3.603, 2.429], [2.34, 5.032, 9.626], [6.427, 8.07, 2.143], [6.856, 7.799, 4.767], [5.291, 2.132, 3.443], [0.034, 1.54, 9.582], [4.685, 4.356, 8.514], [11.086, 6.787, 2.02], [8.77, 6.126, 0.163], [7.421, 4.831, 9.576], [3.06, 3.284, 2.7], [2.081, 7.93, 10.668], [9.165, 8.436, 1.469], [6.128, 2.027, 10.212], [8.931, 4.568, 5.908], [0.008, 3.222, 5.625], [7.291, 10.601, 5.303], [3.777, 0.644, 11.304], [8.85, 2.333, 9.494], [6.946, 1.54, 1.457], [3.672, 6.545, 0.978]], "Si": [[3.67, 2.034, 3.524], [7.61, 3.966, 5.255], [7.637, 8.965, 1.432], [0.271, 9.302, 5.258], [0.965, 9.054, 10.386], [7.483, 5.279, 11.151], [10.232, 2.162, 8.651]], "Ta": [[3.513, 5.158, 2.46], [4.722, 0.964, 9.549], [5.141, 7.742, 0.61], [6.406, 4.48, 8.023], [11.161, 1.397, 5.431], [2.975, 10.858, 1.266], [11.121, 1.765, 1.829], [10.729, 4.849, 6.579], [0.358, 5.332, 3.059], [7.464, 9.844, 9.408], [6.585, 3.068, 2.428], [10.942, 9.441, 2.044], [2.901, 5.169, 7.668], [6.574, 9.444, 4.026], [7.918, 1.774, 11.072], [3.08, 1.626, 6.857], [10.226, 8.165, 7.849], [4.588, 8.463, 8.366], [5.411, 6.444, 5.279], [1.808, 6.068, 11.018], [3.585, 9.698, 5.7], [8.85, 11.045, 6.379]]}}, "structure_relaxed_by_dft": {"cubic_cell_side_angstrom": 11.261, "positions_angstrom": {"Al": [[10.108, 7.065, 0.418], [1.495, 0.959, 10.196]], "O": [[1.161, 5.558, 6.994], [1.681, 10.475, 10.657], [9.853, 6.319, 7.683], [7.559, 10.156, 2.512], [1.741, 5.009, 1.285], [10.729, 10.567, 5.708], [5.404, 10.509, 9.319], [3.935, 5.457, 6.029], [1.348, 0.799, 6.555], [4.473, 6.387, 3.574], [10.803, 5.636, 4.661], [7.806, 11.058, 7.998], [6.379, 5.908, 6.998], [4.611, 8.166, 10.201], [0.15, 8.097, 6.356], [0.013, 6.204, 10.608], [7.948, 11.217, 10.676], [2.766, 1.177, 8.98], [1.462, 9.724, 1.939], [9.004, 9.098, 6.709], [11.044, 8.72, 0.103], [6.477, 4.921, 4.568], [3.306, 9.665, 7.585], [3.092, 2.282, 5.02], [6.836, 3.158, 6.493], [8.979, 8.724, 9.345], [10.52, 3.659, 8.042], [2.534, 3.296, 7.306], [4.707, 9.535, 4.02], [3.588, 6.871, 8.228], [0.335, 8.968, 8.831], [4.017, 0.11, 5.746], [6.155, 6.183, 0.133], [9.236, 1.107, 5.034], [10.779, 8.819, 3.841], [0.431, 1.249, 3.632], [1.819, 9.494, 4.926], [5.193, 4.375, 2.015], [3.243, 0.592, 2.802], [4.815, 1.542, 7.703], [7.871, 3.069, 3.797], [1.248, 1.37, 0.73], [9.509, 1.98, 0.833], [6.477, 8.472, 8.299], [2.052, 5.571, 3.722], [4.715, 8.116, 6.216], [6.874, 8.956, 11.218], [9.97, 1.165, 7.341], [10.358, 11.081, 1.952], [7.432, 3.829, 0.69], [4.164, 9.403, 1.266], [11.045, 3.593, 2.453], [2.353, 4.952, 9.571], [6.43, 8.031, 2.163], [6.858, 7.721, 4.754], [5.233, 2.157, 3.495], [0.04, 1.572, 9.566], [4.672, 4.301, 8.427], [11.037, 6.825, 1.975], [8.744, 6.073, 0.188], [7.389, 4.816, 9.517], [2.994, 3.256, 2.658], [2.097, 7.902, 10.532], [9.113, 8.414, 1.405], [6.107, 2.074, 10.107], [8.853, 4.529, 5.884], [0.024, 3.22, 5.62], [7.237, 10.542, 5.279], [3.778, 0.682, 11.252], [8.77, 2.337, 9.446], [6.799, 1.52, 1.439], [3.604, 6.51, 0.949]], "Si": [[3.61, 2.036, 3.522], [7.572, 3.869, 5.202], [7.594, 8.956, 1.415], [0.244, 9.218, 5.233], [0.987, 9.04, 10.29], [7.455, 5.238, 11.092], [10.167, 2.182, 8.625]], "Ta": [[3.462, 5.13, 2.431], [4.716, 0.966, 9.501], [5.118, 7.69, 0.626], [6.409, 4.362, 7.966], [11.123, 1.393, 5.438], [2.964, 10.796, 1.263], [11.064, 1.747, 1.862], [10.647, 4.859, 6.552], [0.327, 5.339, 3.027], [7.42, 9.78, 9.371], [6.523, 3.061, 2.437], [10.886, 9.352, 2.036], [2.893, 5.132, 7.614], [6.55, 9.363, 3.987], [7.867, 1.774, 11.048], [3.059, 1.584, 6.823], [10.153, 8.123, 7.835], [4.566, 8.43, 8.298], [5.417, 6.378, 5.23], [1.809, 6.039, 10.923], [3.557, 9.641, 5.626], [8.781, 11.004, 6.353]]}}, "run_times": ["melt and quench on the learned potential PET-MAD-S 1.6 (with VASP's single points, to correct its pressure), 6 runs (96 to 103 atoms): 5,533 to 6,672 s each on 4 vCPUs (AMD EPYC).", "r²SCAN+rVV10 relaxation in VASP, 6 runs (96 to 103 atoms): 510 to 1,314 s each on 16 vCPUs (AMD EPYC, Intel Xeon).", "r²SCAN response to a field in VASP, 4 runs (96 to 103 atoms): 2,030 to 9,407 s each on 16 vCPUs (AMD EPYC).", "r²SCAN response to a field in VASP (again, by damped steps, as the Born charges had missed their sum rule), 2 runs (96 to 102 atoms): 2,034 to 5,039 s each on 16 vCPUs (AMD EPYC, Intel Xeon).", "r²SCAN+rVV10 force constants in VASP, 4 runs (96 to 103 atoms): 769 to 1,245 s each on 16 vCPUs (AMD EPYC).", "r²SCAN+rVV10 elastic constants in VASP, 6 runs (96 to 103 atoms): 838 to 1,380 s each on 16 vCPUs (AMD EPYC, Intel Xeon).", "HSE06 levels in VASP, 4 runs (96 to 103 atoms): 175 to 317 s each on 16 vCPUs (AMD EPYC, Intel Xeon).", "r²SCAN optical spectrum in VASP, 4 runs (96 to 103 atoms): 444 to 958 s each on 16 vCPUs (AMD EPYC, Intel Xeon)."]}